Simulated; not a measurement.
{"formula": "TaB2", "space_group": "P6/mmm", "property": "relaxed structure and ground state", "method": {"name": "r²SCAN", "program": "VASP 6.6.1", "in_general": "The crystal is relaxed with density functional theory in VASP, a plane-wave PAW code, using r²SCAN, a meta-GGA functional, with spin. DFT starts from a learned potential's guess (PET-MAD or PET-OMat) where that lies near the starting structure, and from the starting structure too where the guess goes far. A few collinear magnetic orders are tried wherever a moment survives, and the relaxation keeps the starting symmetry unless such an order lowers it. All this is at 0 K, for perfectly ordered crystals, without zero-point energy, spin–orbit coupling, a Hubbard U or long-range dispersion forces. VASP gives the energies, forces and stresses, and our own optimiser moves the atoms and the cell, with the stress corrected for the finite cutoff."}, "structure": {"cell": {"a": 3.09, "c": 3.307}, "sites": [["Ta", "1a", 0, 0, 0], ["B", "2d", "1/3", "2/3", 0.5]], "relaxed_in": "r²SCAN", "starting_structure": "a measured one from the Crystallography Open Database", "before_relaxation": {"space_group": "P6/mmm", "cell": {"a": 3.098, "c": 3.24}, "sites": [["Ta", "1a", 0, 0, 0], ["B", "2d", "1/3", "2/3", 0.5]]}}, "values": {"volume_Å3_per_atom": 9.11, "density_g_per_cm3": 12.3, "formation_energy_eV_per_atom": -0.679, "cohesive_energy_eV_per_atom": 7.42, "band_gap_eV": 0.0, "magnetic_order": "none"}, "measured": ["Measured at an unlisted temperature: a = 3.098 Å and c = 3.240 Å (Rieger et al., Monatshefte für Chemie - Chemical Monthly, 1965; COD 1510838). The relaxed volume is 1.5% larger."], "notes_on_the_results": {"notes": ["Relaxed TaB₂: space group P6/mmm, 3 atoms in the primitive cell, 9.11 Å³ per atom, 12.30 g/cm³", "Neighbours: Ta has 12 B at 2.43 Å and 8 Ta (6 at 3.09 and 2 at 3.31 Å). B has 3 B at 1.78 Å and 6 Ta at 2.43 Å.", "Formation energy: −0.679 eV per atom, from bcc Ta (space group Im-3m) and α-rhombohedral B (space group R-3m).", "Cohesive energy: 7.42 eV per atom, from free atoms. The elements' own are Ta 7.90, B 6.16. These all leave out spin–orbit coupling, which usually lowers a free atom's energy more than a bound one's, and so would probably lower the crystal's cohesive energy by up to about 0.15 eV per atom.", "Magnetism: no moments. No lower state came from starting with parallel spins.", "Band gap (r²SCAN): none, so it is a metal. The density of states at the Fermi level, averaged over about 0.1 eV, is 0.31 per eV per atom."]}, "run_times": {"this_calculation": ["VASP, r²SCAN single point, 3 runs (3 atoms, light settings): from 11 s (10×10×10 k-mesh) to 24 s (10×10×10 k-mesh, spin-polarised) on 4 vCPUs (AMD EPYC), summing to 52 s.", "The learned potential PET-OMat, finite-difference Hessian to precondition DFT's relaxation, 2 runs (3 atoms): 10 to 13 s each on 4 vCPUs (AMD EPYC).", "VASP, r²SCAN relaxation, 2 runs (3 atoms, 2 steps): 26 s (900 k-points) and 61 s (4,624 k-points) on 4 vCPUs (AMD EPYC).", "VASP, r²SCAN single point with band energies (3 atoms, 2,028 k-points, bands at 317 k-points): 43 s on 4 vCPUs (AMD EPYC).", "Together these used 14 vCPU-minutes."]}}